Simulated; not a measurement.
{"material": "MgIr₂ on GaN(000-1)", "family": "contacts to nitride semiconductors", "design": {"semiconductor": "GaN", "face": "(000-1)", "contact": "MgIr2"}, "name": "MgIr₂ on GaN(000-1)", "semiconductor": "GaN", "semiconductor_face": "(000-1)", "contact": "MgIr2", "contact_structure": "relaxed from COD 7222586", "contact_space_group": "P6_3/mmc", "spin": "none, so any magnetic order is left out", "terminating_element": null, "segregated_element": null, "method": "Periodic cells of alternating semiconductor and contact, each with two interfaces and its own orientation of the contact, which takes the strain. The learned potential PET-MAD chose each cell's endings and arrangement. Our DFT code then relaxed all but the semiconductor's middle in r²SCAN (PAW, 480 eV). A barrier joins r²SCAN's Fermi level to the bulk's HSE06 band edges through the electrostatic potential in that middle, with spin–orbit coupling in the valence edge. It is the named face's, and the interface energy is the mean of that face's and the opposite one's. The interface energy is against the bulk semiconductor and the strained contact, whose strain energy is the learned potential's, at the chemical potentials given, which are in the middle of any range that is left free, and against the pure element for any added atoms. That with no reservoir has each cell at the potentials that favour it least, of those that the two crystals allow. A relaxation has settled once its forces are under 0.12 eV/Å and the next step promises under 0.03 eV, or once they are under 0.35 eV/Å and two steps have gained under 0.03 eV.", "check_against_measurements": {"summary": "This method failed its comparison with measurements on such contacts. Against published electron barriers of 13 contacts on GaN and AlN, it was 1.16 eV off (root mean square), though studies of n-type and p-type layers differ by more than that among themselves. Within one study, the difference between two contacts was 1.00 eV off, which is worse than the 0.42 eV of predicting none. AlGaN₂, BN, most compounds and interface energies are unchecked. That comparison came before the search was made to favour stoichiometric faces, and a rerun of most of its cases was still worse than predicting none. The calculated gaps of GaN and AlN are 3.15 and 5.61 eV, against a measured 3.43 (Liu et al., MRS Proceedings) and 6.02 (Physical Review B 82, 075208, 2010). So these values are this method's, and aren't known to be a real contact's.", "properties": {}}, "notes": ["with one cell, the barrier is that of the arrangement found, and another search could give a different one", "on this polar face the barrier is rough, as the potential's slope in the semiconductor's middle is followed in a straight line to the face", "every interface is clean and at 0 K; the search lets the outer 3 to 4 Å of each crystal mix, which for a reactive metal can take up most or all of the contact, as that may be only 11 Å thick", "the search is short and can miss the lowest arrangement, and the barriers have no image lowering or band bending", "the k-mesh is shifted to leave out the zone's centre, so states at a band's very edge aren't sampled; a negative barrier means that the Fermi level lies in the band, and its size is rough", "VASP supplied the band edges' small steps from the k-mesh to the true extrema, and the spin–orbit shift", "in choosing the cells, any more or less N than a stoichiometric face has was priced at whichever end of the semiconductor's range of chemical potentials favours it least", "the search could add or remove outer atoms, so the element that meets the contact needn't be the one that usually ends this face"], "electron_barrier_eV": 1.65, "hole_barrier_eV": 1.5, "hse06_band_gap_eV": 3.15, "interface_energy_J_per_m2": 1.29, "interface_energy_with_no_reservoir_J_per_m2": 1.44, "values_are": "means over the cells", "cells_without_a_result": 0, "barrier_standard_error_eV": 0.27, "barrier_standard_error_is": "from the 0.27 eV by which such a contact's cells usually scatter", "chemical_potentials_against_the_elements_eV": {"Ga": -0.65, "N": -0.65, "Mg": -0.48, "Ir": -0.24}, "cells": [{"contact_face": "(0001)", "contact_strains_percent": [7.0, 7.0], "area_angstrom2": 26.4, "formula": "Ga27Ir16Mg9N27", "electron_barrier_eV": 1.65, "hole_barrier_eV": 1.5, "interface_energy_J_per_m2": 1.29, "rough_electron_barrier_at_the_opposite_face_eV": 1.21, "k_mesh": [6, 6, 1], "largest_force_eV_per_angstrom": 0.087, "relaxation_settled": true, "thickest_mixed_layer_angstrom": 0.0, "contact_atoms": 25, "contact_atoms_over_3.6_angstrom_from_the_semiconductors": 18, "structure_from_the_learned_potential": {"lattice_angstrom": [[4.783, 2.761, 0.0], [-4.783, 2.761, 0.0], [2.605, -0.075, 39.743]], "species": ["Mg", "Ir", "Ir", "Ir", "Mg", "Ga", "Ga", "Ga", "N", "N", "N", "Ga", "Ga", "Ga", "N", "N", "N", "Ga", "Ga", "Ga", "N", "N", "N", "Ga", "Ga", "Ga", "N", "N", "N", "Ga", "Ga", "Ga", "N", "N", "N", "Ga", "Ga", "Ga", "N", "N", "N", "Ga", "Ga", "Ga", "N", "N", "N", "Ga", "Ga", "Ga", "N", "N", "N", "Ga", "Ga", "Ga", "N", "N", "N", "Mg", "Ir", "Mg", "Ir", "Ir", "Ir", "Mg", "Ir", "Mg", "Ir", "Ir", "Ir", "Mg", "Ir", "Mg", "Ir", "Ir", "Ir", "Mg", "Ir"], "cartesian_positions_angstrom": [[-0.876, 0.885, -14.957], [1.011, 2.267, -13.225], [-1.213, 3.519, -13.224], [-3.946, 2.308, -13.166], [3.192, 3.635, -12.452], [-1.602, 2.902, -10.736], [1.458, 2.696, -10.723], [-4.65, 2.683, -10.699], [-1.592, 0.916, -10.263], [1.601, 0.923, -9.978], [-0.009, 3.675, -9.959], [-1.594, 0.917, -8.172], [1.598, 0.919, -8.047], [-0.002, 3.676, -8.035], [-0.02, 0.011, -7.47], [1.616, 2.769, -7.467], [-1.597, 2.732, -7.465], [-1.595, 2.748, -5.503], [-0.009, 0.006, -5.505], [1.605, 2.766, -5.504], [-3.188, 3.681, -4.882], [3.189, 3.68, -4.864], [-0.0, 3.681, -4.884], [-3.188, 3.682, -2.917], [3.188, 3.682, -2.917], [0.0, 3.682, -2.917], [-1.594, 2.761, -2.277], [0.0, 0.0, -2.277], [1.594, 2.761, -2.277], [-1.594, 2.761, -0.32], [0.0, 0.0, -0.32], [1.594, 2.761, -0.32], [-3.188, 3.682, 0.32], [3.188, 3.682, 0.32], [0.0, 3.682, 0.32], [-3.188, 3.682, 2.277], [3.188, 3.682, 2.277], [0.0, 3.682, 2.277], [-1.594, 2.761, 2.917], [0.0, 0.0, 2.917], [1.594, 2.761, 2.917], [-1.595, 2.766, 4.87], [0.004, 0.004, 4.869], [1.594, 2.761, 4.87], [-3.188, 3.683, 5.52], [3.189, 3.684, 5.498], [-0.0, 3.685, 5.504], [-1.591, 0.923, 7.444], [-0.001, 3.688, 7.455], [1.593, 0.923, 7.481], [1.595, 2.781, 8.09], [-1.581, 2.755, 8.096], [4.769, 2.758, 8.102], [1.638, 2.772, 10.039], [-1.62, 2.724, 10.048], [-0.021, 0.046, 10.063], [1.593, 0.927, 10.572], [0.006, 3.693, 10.706], [3.184, 3.681, 10.777], [1.733, 1.12, 12.517], [-0.074, 3.555, 12.669], [-1.494, 1.078, 12.882], [0.691, 4.87, 14.654], [0.55, 1.901, 14.71], [-1.805, 3.252, 14.716], [2.995, 3.325, 15.961], [-0.058, 3.559, 16.674], [-3.307, 3.462, 17.138], [1.646, 3.519, 18.59], [3.845, 2.247, 18.595], [-0.935, 2.04, 18.61], [-3.318, 3.518, 20.026], [-0.08, 3.508, 20.549], [3.064, 3.511, 21.13], [0.731, 2.044, 22.522], [-1.81, 3.508, 22.454], [-4.048, 2.209, 22.549], [3.276, 3.579, 24.071], [-0.136, 3.539, 24.56]]}, "structure_relaxed_in_r2scan": {"lattice_angstrom": [[4.783, 2.761, 0.0], [-4.783, 2.761, 0.0], [2.869, -0.096, 39.811]], "species": ["Mg", "Ir", "Ir", "Ir", "Mg", "Ga", "Ga", "Ga", "N", "N", "N", "Ga", "Ga", "Ga", "N", "N", "N", "Ga", "Ga", "Ga", "N", "N", "N", "Ga", "Ga", "Ga", "N", "N", "N", "Ga", "Ga", "Ga", "N", "N", "N", "Ga", "Ga", "Ga", "N", "N", "N", "Ga", "Ga", "Ga", "N", "N", "N", "Ga", "Ga", "Ga", "N", "N", "N", "Ga", "Ga", "Ga", "N", "N", "N", "Mg", "Ir", "Mg", "Ir", "Ir", "Ir", "Mg", "Ir", "Mg", "Ir", "Ir", "Ir", "Mg", "Ir", "Mg", "Ir", "Ir", "Ir", "Mg", "Ir"], "cartesian_positions_angstrom": [[-1.144, 0.991, -15.035], [0.914, 2.425, -13.255], [-1.438, 3.564, -13.231], [-4.056, 2.298, -13.227], [3.191, 3.674, -12.434], [-1.586, 2.936, -10.75], [1.437, 2.686, -10.753], [-4.632, 2.663, -10.75], [-1.59, 0.922, -10.261], [1.595, 0.923, -9.982], [0.0, 3.68, -9.94], [-1.592, 0.919, -8.198], [1.596, 0.921, -8.059], [0.001, 3.682, -8.036], [-0.02, 0.018, -7.465], [1.622, 2.772, -7.464], [-1.597, 2.732, -7.465], [-1.596, 2.745, -5.509], [-0.009, 0.01, -5.509], [1.608, 2.767, -5.509], [-3.186, 3.683, -4.878], [3.19, 3.68, -4.856], [-0.001, 3.682, -4.882], [-3.188, 3.682, -2.917], [3.188, 3.682, -2.917], [0.0, 3.682, -2.917], [-1.594, 2.761, -2.277], [0.0, 0.0, -2.277], [1.594, 2.761, -2.277], [-1.594, 2.761, -0.32], [0.0, 0.0, -0.32], [1.594, 2.761, -0.32], [-3.188, 3.682, 0.32], [3.188, 3.682, 0.32], [0.0, 3.682, 0.32], [-3.188, 3.682, 2.277], [3.188, 3.682, 2.277], [0.0, 3.682, 2.277], [-1.594, 2.761, 2.917], [0.0, 0.0, 2.917], [1.594, 2.761, 2.917], [-1.598, 2.76, 4.872], [0.002, -0.002, 4.872], [1.589, 2.754, 4.872], [-3.189, 3.677, 5.52], [3.185, 3.677, 5.492], [-0.002, 3.68, 5.503], [-1.597, 0.913, 7.438], [-0.005, 3.677, 7.458], [1.59, 0.914, 7.49], [1.596, 2.773, 8.091], [-1.586, 2.74, 8.09], [4.762, 2.751, 8.095], [1.633, 2.767, 10.048], [-1.613, 2.707, 10.049], [-0.038, 0.023, 10.058], [1.586, 0.91, 10.542], [-0.004, 3.673, 10.683], [3.18, 3.671, 10.811], [1.691, 1.008, 12.486], [-0.086, 3.59, 12.667], [-1.46, 1.042, 12.954], [0.741, 5.052, 14.601], [0.728, 2.173, 14.667], [-1.706, 3.606, 14.691], [3.091, 3.554, 16.01], [-0.042, 3.596, 16.695], [-3.268, 3.56, 17.106], [1.668, 3.615, 18.591], [3.892, 2.324, 18.601], [-0.89, 2.132, 18.595], [-3.304, 3.587, 20.059], [-0.051, 3.599, 20.534], [3.076, 3.577, 21.116], [0.737, 2.141, 22.534], [-1.757, 3.578, 22.457], [-4.038, 2.266, 22.552], [3.28, 3.65, 24.038], [-0.174, 3.593, 24.618]]}}], "notes_on_the_results": {"notes": ["the search could add or remove atoms at the chemical potentials given, as if from a reservoir, and the interface energy includes what that gained; had the two crystals been their only source, with pure elements left over, the same cells would give 1.44 J/m², or less if those elements reacted in turn"]}, "run_times": ["structure search with the learned potential PET-MAD, 2 runs (79 to 200 atoms): 512 to 843 s each on 16 vCPUs (AMD EPYC).", "r²SCAN relaxation in our DFT code (79 atoms): 251 s on 16 vCPUs (Intel Xeon).", "r²SCAN single point in our DFT code (79 atoms): 482 s on 16 vCPUs (Intel Xeon)."]}